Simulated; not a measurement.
{"formula": "MgZnSnSe4", "space_group": "I-4", "property": "dielectric response", "method": {"name": "r²SCAN perturbation theory for the field, and r²SCAN+rVV10 finite displacements for the vibrations, at 0 K", "program": "dft", "known_error": "In our tests against measurements, in r²SCAN, electronic permittivities of main-group and closed-shell compounds were typically 4% too high (65 crystals), and static ones under 20 were 4% off (85, mostly measured at room temperature)."}, "notes": ["The indices and the reflectance, at normal incidence, hold well below the gap and above the vibrations, and the polarisability is by Clausius and Mossotti's relation. A single permittivity is a mean over directions, and the single index and the reflectance follow from the mean electronic permittivity. The principal indices are listed lowest first, and the birefringence is their spread.", "Tensors have x along a and y in the plane of a and b, and a Born tensor is that of the atom at its site's listed position, with a row for each direction of the field.", "The listed frequencies are harmonic, at Γ and transverse, with each degenerate set given once. Stability away from Γ wasn't calculated.", "The static permittivity is for a cell that keeps its shape, so it leaves out any part from a piezoelectric strain.", "The values leave out spin–orbit coupling.", "The remaining notes are on the crystal's structure and ground state.", "The gap in r²SCAN+rVV10 is typically 20 to 30% too narrow, by our tests.", "With spin–orbit coupling a gap in r²SCAN+rVV10 is usually too narrow, so it needn't be nearer the real one than the gap without."], "structure": {"cell": {"a": 5.737, "c": 11.21}, "sites": [["Mg", "2a", 0, 0, 0], ["Zn", "2c", 0, 0.5, 0.25], ["Sn", "2b", 0, 0, 0.5], ["Se", "8g", 0.2352, 0.259, 0.6395]], "relaxed_in": "r²SCAN+rVV10", "starting_structure": "a calculated one from the Alexandria database"}, "values": {"static_permittivity": 9.18, "electronic_permittivity": 6.24, "ionic_permittivity": 2.94, "refractive_index": 2.5, "principal_refractive_indices": [2.466, 2.466, 2.562], "birefringence": 0.096, "reflectance_below_the_gap": 0.183, "electronic_polarisability_Å3_per_formula_unit": 28.0, "static_permittivity_tensor": [[8.93, 0, 0], [0, 8.93, 0], [0, 0, 9.69]], "electronic_permittivity_tensor": [[6.08, 0, 0], [0, 6.08, 0], [0, 0, 6.56]], "born_charges_e": [{"site": "Mg", "mean": 2.03, "tensor": [[2.23, -0.24, 0], [0.24, 2.23, 0], [0, 0, 1.62]]}, {"site": "Zn", "mean": 2.02, "tensor": [[1.92, -0.43, 0], [0.43, 1.92, 0], [0, 0, 2.22]]}, {"site": "Sn", "mean": 2.93, "tensor": [[2.79, 0.5, 0], [-0.5, 2.79, 0], [0, 0, 3.2]]}, {"site": "Se", "mean": -1.74, "tensor": [[-1.93, -0.32, -0.33], [-0.41, -1.54, 0.37], [-0.41, 0.29, -1.76]]}], "infrared_active_frequencies_cm-1": [69, 88, 99, 103, 182, 205, 229, 243, 266, 300], "permittivity_that_each_adds": [0.24, 0.25, 0.11, 0.15, 0.32, 0.57, 0.33, 0.14, 0.65, 0.19], "other_optical_frequencies_cm-1": [127, 174, 198], "highest_polar_longitudinal_frequency_cm-1": 316}, "ground_state": {"method": "r²SCAN+rVV10", "program": "dft", "energy_above_hull_meV_per_atom": 43, "magnetic_order": "none"}, "notes_on_the_results": {"notes": ["Of the 2.94 that the ions add to the mean permittivity, 0.65 comes from the vibration at 266 cm⁻¹ (kinetic energy 83% Mg and 16% Se), 0.57 from that at 205 cm⁻¹ (57% Zn and 41% Se) and 0.33 from that at 229 cm⁻¹ (57% Se and 42% Sn). The lowest vibration that adds 0.1 or more is at 69 cm⁻¹ (63% Se, 16% Zn and 16% Sn), and adds 0.24. The polar vibrations' mean frequency, weighted by what each adds and taken over inverse squares, is 139 cm⁻¹.", "The lowest optical vibration's kinetic energy is 63% Se, 16% Zn and 16% Sn, and the highest one's 79% Mg and 18% Se."]}, "run_times": {"this_property": ["r²SCAN+rVV10 finite-difference Γ-point phonons with their ground state (7 atoms, 75 k-points): 41 s on 16 vCPUs (AMD EPYC).", "r²SCAN DFPT permittivity and Born charges with their ground state (7 atoms, 75 k-points, 7×7×7 k-mesh for the density and further k-points of its own for the field's response): 43 s on 16 vCPUs (AMD EPYC).", "Together these used 22 vCPU-minutes."]}}